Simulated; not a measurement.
{"formula": "Ag4SiO4", "space_group": "P4_2/n", "property": "electronic permittivity and Born charges", "method": {"name": "HSE06 perturbation theory, with the ions held, on the structure from r²SCAN", "program": "dft", "known_error": "In our tests of HSE06 on 19 crystals without moments, the electronic permittivity was typically 2% from the measured one, and at worst 35% too low."}, "notes": ["The indices and the reflectance, at normal incidence, hold well below the gap and above the vibrations, and the polarisability is by Clausius and Mossotti's relation. A single permittivity is a mean over directions, and the single index and the reflectance follow from the mean electronic permittivity. The principal indices are listed lowest first, and the birefringence is their spread.", "Tensors have x along a and y in the plane of a and b, and a Born tensor is that of the atom at its site's listed position, with a row for each direction of the field.", "The structure's stability wasn't tested in HSE06.", "The remaining notes are on the crystal's structure and ground state.", "r²SCAN puts Cu's and Ag's filled d levels too high, so such a compound's gap is typically 0.8 to 1.5 eV too narrow, and can close."], "caution": "Some of these results are doubtful; see the notes after them.", "structure": {"origin_choice": 2, "cell": {"a": 7.415, "c": 4.758}, "sites": [["Ag", "8g", 0.0733, 0.6389, 0.208], ["Si", "2a", 0.25, 0.25, 0.25], ["O", "8g", 0.0794, 0.1871, 0.0549]], "relaxed_in": "r²SCAN", "starting_structure": "a measured one from the Crystallography Open Database"}, "values": {"electronic_permittivity": 4.63, "refractive_index": 2.15, "principal_refractive_indices": [2.14, 2.156, 2.156], "birefringence": 0.016, "reflectance_below_the_gap": 0.133, "electronic_polarisability_Å3_per_formula_unit": 17.1, "electronic_permittivity_tensor": [[4.65, 0, 0], [0, 4.65, 0], [0, 0, 4.58]], "born_charges_e": [{"site": "Ag", "mean": 1.12, "tensor": [[1.1, -0.21, 0.12], [-0.25, 1.12, -0.44], [0.06, -0.45, 1.14]]}, {"site": "Si", "mean": 3.32, "tensor": [[3.75, 0.65, 0], [-0.65, 3.75, 0], [0, 0, 2.47]]}, {"site": "O", "mean": -1.95, "tensor": [[-2.48, -0.25, -0.59], [0.11, -1.61, -0.22], [-0.25, -0.16, -1.76]]}]}, "ground_state": {"method": "r²SCAN", "program": "dft", "energy_above_hull_meV_per_atom": 0, "magnetic_order": "none"}, "notes_on_the_results": {"notes": ["Where the gap without exact exchange is narrow or closed, as it is here, HSE06's electronic permittivity can be far off."]}, "run_times": {"this_property": ["HSE06 single point (18 atoms, 45 k-points): 30 s on 16 vCPUs (AMD EPYC).", "HSE06 DFPT permittivity and Born charges with their ground state (18 atoms, 45 k-points, 96-point k-mesh for the field's response in a reduced basis, 12-point k-mesh for the exact exchange in that response): 41 min on 32 vCPUs (AMD EPYC).", "Together these used 22 vCPU-hours."]}}